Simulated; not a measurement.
{"formula": "Li2PbSiSeS3", "space_group": "Cm", "property": "refractive index and optical absorption", "method": {"name": "r²SCAN with spin–orbit coupling, by independent particles, with the shift that would give HSE06's gap without the coupling, and without excitons, local fields or phonons", "program": "dft", "known_error": "In our tests it missed 15 measured gaps of compounds of Tl, Pb or Bi by 0.4 eV on average, mostly too low, and eight refractive indices were 4% too high."}, "notes": ["Each transition is smeared by 0.1 eV, which limits how well an onset is placed.", "The remaining notes are on the crystal's structure and ground state.", "The gap in r²SCAN is typically 20 to 30% too narrow, by our tests.", "With spin–orbit coupling a gap in r²SCAN is usually too narrow, so it needn't be nearer the real one than the gap without."], "caution": "Some of these results are doubtful; see the notes after them.", "values": {"refractive_index_at_long_wavelengths": 2.65, "electronic_permittivity": 7.04, "refractive_index_at_589_nm": 3.16, "refractive_index_at_589_nm_by_polarisation": {"at 27° from a": 3.01, "along b": 3.03, "at 12° from c": 3.44}, "birefringence_at_long_wavelengths": 0.16, "birefringence_at_589_nm": 0.432, "abbe_number": null, "onset_of_direct_absorption_at_1_per_μm_eV": 2.03, "onset_above_band_gap_eV": 0.1, "onset_of_direct_absorption_at_10_per_μm_eV": 2.55, "direct_absorption_at_589_nm_per_μm": 3.8, "efficiency_of_an_ideal_solar_cell_0.5_μm_thick_by_direct_absorption_percent": 20.6}, "structure": {"cell": {"a": 7.922, "b": 9.161, "c": 6.066, "beta": 129.62}, "sites": [["Li", "4b", 0, 0.2417, 0], ["Pb", "2a", 0.5013, 0, 0.521], ["Si", "2a", 0.9707, 0, 0.4809], ["Se", "2a", 0.3316, 0, 0.8786], ["S", "2a", 0.9397, 0, 0.1056], ["S", "4b", 0.3229, 0.3094, 0.4926]], "relaxed_in": "r²SCAN", "starting_structure": "a calculated one from the Open Quantum Materials Database"}, "ground_state": {"method": "r²SCAN", "program": "dft", "energy_above_hull_meV_per_atom": 24, "magnetic_order": "none"}, "notes_on_the_results": {"notes": ["Every transition is moved up by 0.35 eV, which without the coupling would make the least direct gap 2.88 eV, as in HSE06. The coupling narrows r²SCAN's least direct gap by 0.85 eV, to 1.68 eV, which the shift makes 2.03 eV. It narrows r²SCAN's band gap by 0.87 eV, and the same change turns the 2.80 eV in HSE06 into 1.93 eV.", "Some polarisation reaches 1 per μm at 2.03 eV, and at 2.13 eV all of them do, a spread of 0.10 eV. The first polarisation lies at 22° from c and the last at 19° from a, 89° apart.", "Up to 9 eV, the mean ε₂, smoothed by 0.1 eV, has peaks of 7.5 at 3.5 eV and 7.6 at 7.5 eV.", "Light of 589 nm lies above the direct gap, so the index there is the real part of a complex one, which we haven't tested and which can change fast with the wavelength. The mean index rises by 0.2656 from 656 to 486 nm, for an Abbe number of 8.2, which doesn't count, since the crystal absorbs at or near those wavelengths.", "Sunlight (AM1.5G) offers 16.3 mA/cm² above the band gap of 1.93 eV, of which a film 500 nm thick on a mirror, with no reflection at its front, absorbs 13.8 by direct transitions. With only the radiative loss of a perfect absorber with that gap, a film's efficiency would be 20.6%.", "Without the coupling, by the same functional and shift, absorption would reach 1 per μm at 2.88 eV, which is 0.08 eV above its band gap of 2.80 eV; the index at 589 nm would be 2.81; the Abbe number would be 7.0; a film's efficiency would be 5.8%."]}, "run_times": {"this_property": ["r²SCAN single point, 2 runs (8 atoms): 7 s (60 k-points) and 15 s (6×6×6 k-mesh) on 4 vCPUs (Intel Xeon).", "HSE06 single point with band energies (8 atoms, 60 k-points, bands at 7 k-points): 19 s on 16 vCPUs (Intel Xeon).", "r²SCAN+SOC single point with band energies (8 atoms, 60 k-points, with a search for the band edges over many further k-points): 9 s on 16 vCPUs (AMD EPYC).", "r²SCAN+SOC single point with independent-particle optics (8 atoms, 5×5×5 k-mesh, 15×15×15 k-mesh for the optics, 124 bands): 3.9 min on 16 vCPUs (AMD EPYC).", "r²SCAN single point with independent-particle optics (8 atoms, 5×5×5 k-mesh, 15×15×15 k-mesh for the optics, 62 bands): 29 s on 16 vCPUs (AMD EPYC).", "r²SCAN single point with independent-particle optics (8 atoms, 90 k-points, 62 bands, k·p interpolation between the k-points): 36 s on 4 vCPUs (Intel Xeon).", "Together these used 82 vCPU-minutes."]}}